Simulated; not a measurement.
{"formula": "Cr5N6", "space_group": "P6_3/mcm", "property": "Bader charges", "method": {"name": "r²SCAN, with Bader's analysis of the density", "program": "our DFT code", "known_error": "In our tests on over 100 crystals, our DFT code's and VASP's mean charges of an element differed by 0.01 e in the median, and by about 0.3 e at most, in perchlorates, where our DFT code's match a calculation with all the electrons."}, "notes": ["Sites are numbered by element in the order of the structure's list, and are given only where an element's atoms differ by 0.05 e or more.", "A Bader charge is not an oxidation state: in a salt it's usually smaller, and in an alloy it also counts how the atoms share the space.", "Our own script averages the atoms' charges, and gives any maximum of the density on a bond between two like atoms of a non-metal or metalloid to those atoms.", "Electrons between the atoms, as in an electride, count as an atom's unless the density has a maximum there.", "The remaining notes are on the crystal's structure and ground state.", "r²SCAN can give a metal moments that are too large, or that the real one lacks, and can choose the wrong order."], "caution": "The crystal's structure or ground state is in some doubt; see the notes after the results.", "structure": {"cell": {"a": 4.691, "c": 10.062}, "sites": [["Cr", "4d", "1/3", "2/3", 0], ["Cr", "6g", 0.3268, 0, 0.25], ["N", "12k", 0.3452, 0, 0.6318]], "relaxed_in": "r²SCAN", "starting_structure": "a calculated one from the Open Quantum Materials Database"}, "values": {"mean_charges_e": {"Cr": 1.6, "N": -1.33}, "charges_of_unlike_sites_e": {"Cr1": 1.65, "Cr2": 1.56}, "mean_basin_volumes_Å3": {"Cr": 7.3, "N": 9.9}}, "ground_state": {"method": "r²SCAN", "program": "our DFT code", "energy_above_hull_meV_per_atom": 211, "magnetic_order": "ferrimagnetic", "kind_of_order_is_decided_in_this_method": false}, "notes_on_the_results": {"notes": ["The remaining notes are on the crystal's structure and ground state.", "The ground state's bands, in r²SCAN, touch or overlap only slightly, and that functional can close a real gap."]}, "run_times": {"this_property": ["Our DFT code, r²SCAN single point with Bader charges (22 atoms, 540 k-points, spin-polarised): 2.0 min on 16 vCPUs (AMD EPYC)."]}}